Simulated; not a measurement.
{"formula": "Co2MnSi", "space_group": "Fm-3m", "property": "dilute substitutional solute", "of": {"solute": "Ga"}, "method": {"name": "r²SCAN supercell, relaxed in a fixed cell and corrected for its strain", "program": "dft", "known_error": "In pure non-magnetic metals, plain r²SCAN missed 22 measured heats of solution by 0.13 eV on average and up to 0.5, 32 changes of volume by 0.6 Å³ and up to 3.8, with transition metals' the worst, and 18 bindings with a vacancy by 0.07 eV and up to 0.2, and all three heats at saturation were 0.3 to 0.7 eV too high; no compound was checked; no magnet was checked in this functional."}, "notes": ["One atom of Ga took the place of one of Si or Mn or Co in a ferromagnetic supercell of 64 atoms that repeats every 9.7 Å, and the atoms were relaxed in the fixed cell. Each of three unlike sites was calculated.", "No site between the atoms was calculated. Each relaxation kept its starting symmetry, so a lower form with less would have been missed. Zero-point motion and the entropy of vibrations are left out.", "The remaining notes are on the crystal's structure and ground state.", "r²SCAN can give a metal moments that are too large, or that the real one lacks, and can choose the wrong order."], "values": {"replaces": "Si", "heat_of_solution_from_its_element_eV": -0.56, "chemical_potential_of_the_replaced_atom_for_that_heat_from_its_element_eV": -1.51, "heat_of_solution_at_saturation_eV": -0.05, "change_of_volume_Å3_per_solute_atom": 1.8}, "structure": {"cell": {"a": 5.584}, "sites": [["Co", "8c", 0.25, 0.25, 0.25], ["Mn", "4a", 0, 0, 0], ["Si", "4b", 0.5, 0.5, 0.5]], "relaxed_in": "r²SCAN", "starting_structure": "a calculated one from the Materials Project"}, "ground_state": {"method": "r²SCAN", "program": "dft", "energy_above_hull_meV_per_atom": 0, "magnetic_order": "ferromagnetic"}, "notes_on_the_results": {"notes": ["Its heat of solution on Si is −0.56 eV, counted from α-Ga (space group Cmce), so dissolving it gives off heat. That is for the growth of the host that favours the solute most, with a chemical potential, counted from the element at 0 K, of −1.51 eV for Si, in equilibrium with solid MnCo₂ from our own calculations. It would be −0.15 eV on Mn and 1.23 eV on Co, in the growth that favours each. So those differences aren't site preferences. In a growth in which the host is poorest in Si, the Ga prefers the site of Si to that of Mn by 0.96 eV. In a growth in which the host is poorest in Mn, the Ga prefers the site of Mn to that of Si by 0.15 eV. In a growth in which the host is poorest in Co, the Ga prefers the site of Mn to that of Si by 0.15 eV. At saturation the heat on Si is −0.05 eV, with chemical potentials, counted from the elements at 0 K, of −0.23 eV for Ga and −1.24 eV for Si, in equilibrium with solid Mn₄Co₈GaSi₃ (structure by analogy). That heat depends on how stable solid Mn₄Co₈GaSi₃ really is, for which only a predicted structure was used. With little or no cost even then, it may dissolve far beyond the dilute limit, or form a compound that isn't listed.", "Relaxing moves the nearest atoms: 8 Co by 0.04 Å outwards on average; 6 Mn by 0.01 Å inwards on average. By the cell's stress and the host's bulk modulus, each atom of Ga would swell the crystal by 1.8 Å³, or 16% of a mean atom's volume. The Ga has next to no moment. It changes the crystal's net moment by −1.00 μB."]}, "run_times": {"this_property": ["Choice of a supercell: 2 s on 16 vCPUs (Intel Xeon).", "r²SCAN single point, 3 runs (4 atoms, 3,456 k-points, spin-polarised): 6 to 8 s each on 4 vCPUs (AMD EPYC), summing to 21 s.", "r²SCAN single point, 3 runs (64 atoms, 6×6×6 k-mesh, spin-polarised): 69 s to 2.8 min each on 16 vCPUs (AMD EPYC), summing to 5.2 min.", "r²SCAN relaxation in a fixed cell, 6 runs (64 atoms, 3×3×3 k-mesh, spin-polarised): from 25 s (3 steps) to 63 s (5 steps) on 16 vCPUs (AMD EPYC), summing to 4.0 min.", "Together these used 2.5 vCPU-hours.", "Its runs, timed or not, include those on the perfect crystal, but not any shared ones behind its elements' energies and its competing phases."]}}